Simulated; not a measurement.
{"formula": "AgBi2Se3F", "space_group": "P2_1/m", "property": "band gap under pressure", "method": {"name": "r²SCAN, from cells of slightly less and more volume with the shape and atoms relaxed, at 0 K", "program": "dft", "known_error": "In our tests of r²SCAN on nine mostly stiff crystals without moments, the gap's dE/d ln V was on average 1.0 eV from the measured one and its dE/dP 7 meV per GPa, though a soft crystal's error per GPa can be many times that."}, "notes": ["The remaining notes are on the crystal's structure and ground state.", "The ground state's two gaps alone don't show whether spin–orbit coupling has inverted the bands.", "r²SCAN puts Cu's and Ag's filled d levels too high, so such a compound's gap is typically 0.6 to 1.1 eV too narrow, and can close.", "With spin–orbit coupling a gap in r²SCAN is usually too narrow, unless the bands are inverted, so it needn't be nearer the real one than the gap without."], "caution": "Some of these results are doubtful; see the notes after them.", "structure": {"cell": {"a": 6.891, "b": 4.184, "c": 12.413, "beta": 104.92}, "sites": [["Ag", "2e", -0.0389, 0.25, 0.3668], ["Bi", "2e", 0.2254, 0.25, 0.9384], ["Bi", "2e", 0.4481, 0.25, 0.3461], ["Se", "2e", 0.0752, 0.25, 0.1481], ["Se", "2e", 0.3115, 0.25, 0.7233], ["Se", "2e", 0.7596, 0.25, 0.5522], ["F", "2e", 0.609, 0.25, 1.0165]], "relaxed_in": "r²SCAN", "starting_structure": "a calculated one from the Open Quantum Materials Database"}, "values": {"gap_slope_with_pressure_meV_per_GPa": 4.5, "gap_slope_with_log_volume_eV": -0.26, "least_direct_gap_slope_with_log_volume_eV": -1.18, "hydrostatic_bulk_modulus_GPa": 58.1}, "ground_state": {"method": "r²SCAN", "program": "dft", "energy_above_hull_meV_per_atom": 56, "band_gap_eV": 0.94, "band_gap_with_spin_orbit_eV": 0.42, "magnetic_order": "none"}, "notes_on_the_results": {"notes": ["With 2% less and more volume (steps of 0.02 in ln V), and the shape and atoms relaxed, the pressure changes by +1.24 and −1.09 GPa, which is a bulk modulus of 58.1 GPa. Each 1% of volume changes a by 0.29%, b by 0.25% and c by 0.44%, and the angles too.", "The r²SCAN gap changes by +3 meV when squeezed and by −7 meV when stretched, so dE/d ln V is −0.26 eV and dE/dP is 4.5 meV per GPa. The two sides differ, so that slope is rough.", "The least direct gap changes by +23 meV when squeezed and by −24 meV when stretched, so its dE/d ln V is −1.18 eV and its dE/dP is 20.3 meV per GPa.", "A slope of under 1 eV in the volume is within the method's error, so even its sign is unsure.", "Spin–orbit coupling more than halves the gap in r²SCAN, so these values, which leave it out, may be far off.", "The remaining notes are on the crystal's structure and ground state.", "The crystal's relaxation moved far from the starting structure."]}, "run_times": {"this_property": ["r²SCAN relaxation in a fixed cell, 9 runs (14 atoms, 135 k-points): from 18 s (5 steps) to 72 s (9 steps) on 16 vCPUs, summing to 6.1 min.", "r²SCAN single point with band energies, 3 runs (14 atoms): from 11 s (64 k-points, bands at 45 k-points) to 24 s (64 k-points, bands at 50 k-points) on 16 vCPUs (Intel Xeon), summing to 58 s.", "Together these used 1.9 vCPU-hours."]}}